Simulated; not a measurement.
{"formula": "Pb2O3", "space_group": "Pnma", "property": "lattice thermal conductivity", "of": {"temperature_K": 300}, "method": {"name": "harmonic phonons by finite displacements in r²SCAN", "program": "Our DFT code for the forces and phonopy 4.13 for the interpolation, with our own scripts for the force constants and sums", "known_error": "In our tests of r²SCAN, 11 of 136 crystals with a measured structure had an imaginary mode, and in 7 crystals whose lowest mode was at 20i to 73i cm⁻¹, VASP's lay within 9 cm⁻¹ of it."}, "notes": ["The vibrations are calculated without spin–orbit coupling, which can shift them with such heavy atoms."], "caution": "Some of these results are doubtful; see the notes after them.", "values": {"conductivity_W_per_m_K": null}, "structure": {"cell": {"a": 6.019, "b": 8.48, "c": 5.877}, "sites": [["Pb", "4a", 0, 0, 0], ["Pb", "4c", 0.0369, 0.25, 0.4972], ["O", "4c", 0.4715, 0.25, 0.5945], ["O", "8d", 0.1974, 0.5427, 0.6909]], "relaxed_in": "r²SCAN", "starting_structure": "a calculated one from the Open Quantum Materials Database"}, "ground_state": {"method": "r²SCAN", "program": "our DFT code", "energy_above_hull_meV_per_atom": 59, "magnetic_order": "none"}, "notes_on_the_results": {"notes": ["No conductivity was calculated, since the Boltzmann equation needs every phonon to be real.", "There are imaginary modes at 4 of the 8 wavevectors that were calculated. The lowest calculated mode is 53i cm⁻¹ at Γ. It has 66% of its kinetic energy on O and 34% on Pb, and moves the atoms mostly along b. O moves furthest. So the crystal would distort at 0 K, unless zero-point motion prevents it. Heat can make such a structure stable, which harmonic phonons can't show.", "The remaining notes are on the crystal's structure and ground state.", "Another structure of this formula, one from the Materials Project in space group P2_1/c, lies 50 meV per atom below the crystal.", "At its size, the gap in r²SCAN is typically 20 to 40% too narrow, by our tests, and can be under half the real one."]}, "run_times": {"this_property": ["Our DFT code, r²SCAN single point, 81 runs: from 13 s (20 atoms, 192 k-points) to 80 s (40 atoms, 96 k-points) on 16 vCPUs (AMD EPYC), summing to 66 min.", "Our DFT code, r²SCAN DFPT permittivity and Born charges with their ground state (20 atoms, 144 k-points, further k-points of its own for the field's response): 57 s on 16 vCPUs (AMD EPYC).", "phonopy, phonon spectrum and thermal properties from given force constants (20 atoms): 5 s on 4 vCPUs (AMD EPYC).", "phonopy, phonon density of states from given force constants (20 atoms): 3 s on 4 vCPUs (AMD EPYC).", "Together these used 18 vCPU-hours."]}}